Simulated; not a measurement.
{"formula": "K2AmF7", "space_group": "C2/c", "property": "electric field gradients and quadrupole couplings", "method": {"name": "r²SCAN", "program": "dft", "known_error": "In our tests on 74 crystals, none a known magnet or with a U, 83 quadrupole couplings lay typically 10% from the measured ones, but small ones can be far off, and in four salts with nearly degenerate d orbitals Fe's Mössbauer splittings were mostly 1.6 to 3 times too large."}, "notes": ["The gradients are for atoms at rest. Vzz is the tensor's principal value of largest size. A coupling is the size of eQVzz/h, for the isotope's tabulated quadrupole moment Q (Stone, IAEA, INDC(NDS)-0833, 2021). A site's number counts its element's sites in the structure's order.", "Spin–orbit coupling is left out, which can move the gradients at and beside Am. In our tests it moved some heavy elements' by next to nothing, and Bi's in Bi₂Se₃ by over half.", "The gradients are those of the magnetic state, whose order, uneven filling of the orbitals or slight distortion can give a site a gradient or an asymmetry that the structure's symmetry forbids. Where it makes a site's atoms differ, the largest is given. An NQR line leaves out the hyperfine field of that order, which would split it.", "The remaining notes are on the crystal's structure and ground state.", "Nearly all the compounds of Am from which the hull is built are copies of like elements' compounds, so a missing competing phase is likelier than usual.", "A partly filled 5f shell has several states in r²SCAN, and a calculation can end in one that is up to 0.1 eV per atom above the lowest, with another gap and another ranking of the magnetic orders. In our tests against measurement, r²SCAN bound trivalent americium too weakly, by about 0.8 eV for each Am atom, and tetravalent by 0.4. So it can make americium divalent where it really isn't.", "r²SCAN puts the filled 5f levels of americium too high and the empty ones too low, so the real gap may be much wider than r²SCAN's, as it was by 1.5 to 2 eV in our tests of three dioxides.", "r²SCAN can choose the wrong magnetic order, or give one to a crystal that really has none."], "caution": "Some of these results are doubtful; see the notes after them.", "structure": {"cell": {"a": 13.586, "b": 6.683, "c": 8.01, "beta": 125.37}, "sites": [["K", "8f", 0.1746, 0.0143, 0.2415], ["Am", "4e", 0, 0.5301, 0.25], ["F", "4e", 0, 0.85, 0.25], ["F", "8f", 0.0795, 0.373, 0.072], ["F", "8f", 0.1074, 0.2721, 0.4264], ["F", "8f", 0.181, 0.392, 0.8683]], "relaxed_in": "r²SCAN", "starting_structure": "a guess, made by putting other elements into another crystal's structure, with its cell estimated from like compounds, by learned potentials and a fit to DFT's volumes"}, "values": {"sites": {"K": {"Vzz_1e21_V_per_m2": 1.1, "asymmetry": 0.96, "Vzz_axis": "at 69° to its shortest bond (to F)", "isotope": "39K", "quadrupole_coupling_size_MHz": 1.6, "highest_NQR_line_MHz": 0.916}, "Am": {"Vzz_1e21_V_per_m2": null}, "F1": {"Vzz_1e21_V_per_m2": 5.89, "asymmetry": 0.31}, "F2": {"Vzz_1e21_V_per_m2": 5.84, "asymmetry": 0.62}, "F3": {"Vzz_1e21_V_per_m2": 10.5, "asymmetry": 0.15}, "F4": {"Vzz_1e21_V_per_m2": 8.52, "asymmetry": 0.35}}}, "ground_state": {"method": "r²SCAN", "program": "dft", "energy_above_hull_meV_per_atom": 18, "magnetic_order": "ferromagnetic"}, "notes_on_the_results": {"notes": ["In 10²¹ V/m², Vzz comes out as +56.3 (asymmetry 0.65) at Am. That isn't given as a value, since the f shell may be partly filled, and this calculation can't be relied on for which of its orbitals are filled.", "Where the asymmetry is near 1, Vzz's sign and axis say little.", "The remaining notes are on the crystal's structure and ground state.", "The ground state's moments on americium are the spins alone, without the orbital moments that spin–orbit coupling brings. The real moments on americium, and their order, may be quite different, or they may vanish."]}, "run_times": {"this_property": ["r²SCAN single point with electric field gradients (20 atoms, 144 k-points, spin-polarised): 66 s on 16 vCPUs (Intel Xeon)."]}}